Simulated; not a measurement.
{"formula": "C5H10Cl2O2", "space_group": "Cc", "property": "refractive index and optical absorption", "method": {"name": "r²SCAN+rVV10 by independent particles, moved to HSE06's gap, without excitons, local fields, phonons or spin–orbit coupling", "program": "dft", "known_error": "In our tests on three crystals of molecules or rare-gas atoms the refractive index was 6 to 9% too high, partly because their relaxed cells are denser than the measured ones."}, "notes": ["The onsets rest on HSE06's gap, which is too narrow in such crystals, and leave out excitons, which lower a real edge and so take back much of that error, or reverse it. In our two tests, that gap lay 0.3 and 0.4 eV above the measured edge of absorption.", "Coordinates of k are in the reciprocal axes of the conventional cell.", "The remaining notes are on the crystal's structure and ground state.", "In a crystal of molecules, the gap in r²SCAN+rVV10 was typically 35 to 45% narrower than by G₀W₀ in our tests."], "values": {"refractive_index_at_long_wavelengths": 1.61, "electronic_permittivity": 2.59, "refractive_index_at_589_nm": 1.62, "refractive_index_at_589_nm_by_polarisation": {"at 40° from a": 1.59, "along b": 1.62, "at 48° from c": 1.66}, "birefringence_at_long_wavelengths": 0.062, "birefringence_at_589_nm": 0.065, "abbe_number": 68, "onset_of_direct_absorption_at_1_per_μm_eV": 7.31, "onset_above_band_gap_eV": 0.15, "onset_of_direct_absorption_at_10_per_μm_eV": 7.79, "direct_absorption_at_589_nm_per_μm": 0, "efficiency_of_an_ideal_solar_cell_0.5_μm_thick_by_direct_absorption_percent": 0.0}, "structure": {"cell": {"a": 6.068, "b": 18.965, "c": 6.356, "beta": 98.61}, "sites": [["C", "4a", 0, 0.0746, 0], ["C", "4a", 0.0008, 0.2017, 0.1127], ["C", "4a", 0.1442, 0.1367, 0.0881], ["C", "4a", 0.2621, 0.1168, 0.3102], ["C", "4a", 0.315, 0.1557, 0.9428], ["H", "4a", 0.1015, 0.0282, -0.017], ["H", "4a", 0.1094, 0.2462, 0.1685], ["H", "4a", 0.1428, 0.1013, 0.4137], ["H", "4a", 0.1973, 0.3057, 0.6824], ["H", "4a", 0.228, 0.1733, 0.7884], ["H", "4a", 0.3613, 0.1611, 0.3808], ["H", "4a", 0.3757, 0.4376, 0.6019], ["H", "4a", 0.4143, 0.1093, 0.9164], ["H", "4a", 0.4081, 0.2847, 0.4566], ["H", "4a", 0.4198, 0.2536, 0.9505], ["O", "4a", 0.3504, 0.3107, 0.7607], ["O", "4a", 0.4591, 0.2103, 1.0356], ["Cl", "4a", 0.3463, 0.4084, 0.239], ["Cl", "4a", 0.4531, 0.0445, 0.3047]], "relaxed_in": "r²SCAN+rVV10", "starting_structure": "a measured one from the Crystallography Open Database"}, "ground_state": {"method": "r²SCAN+rVV10", "program": "dft", "energy_above_hull_meV_per_atom": 173, "magnetic_order": "none"}, "notes_on_the_results": {"notes": ["Every transition is moved up by 1.27 eV, which makes the least direct gap 7.22 eV, as in HSE06. The band gap in HSE06 is 7.15 eV, and without phonons nothing is absorbed between the two.", "The transition across r²SCAN+rVV10's least direct gap, at a point near k = (0.26, 1, 0.28), is weak: its Kane energy 2|p|²/m is 0.03 eV, as a mean over polarisations. The first transition at that point whose mean Kane energy is 1 eV or more lies 2.24 eV higher.", "The polarisations' onsets lie close together: their spread, from where one reaches 1 per μm to where all do, is 0.04 eV.", "Up to 14 eV, the mean ε₂, smoothed by 0.1 eV, has peaks of 4.1 at 10.7 eV, 3.7 at 11.4 eV and 3.4 at 12.8 eV.", "The remaining notes are on the crystal's structure and ground state.", "Its volume ends 6% smaller than in the measured structure from which it began. The calculation leaves out thermal and zero-point expansion."]}, "run_times": {"this_property": ["HSE06 single point with band energies (38 atoms, 15 k-points, bands at 7 k-points): 29 s on 16 vCPUs (AMD EPYC).", "r²SCAN+rVV10 single point with independent-particle optics (38 atoms, 60 k-points, 151 bands, k·p interpolation between the k-points): 35 s on 16 vCPUs (AMD EPYC).", "r²SCAN+rVV10 single point with independent-particle optics (38 atoms, 60 k-points, 1 k-point for the optics, 66 empty bands): 29 s on 16 vCPUs (AMD EPYC).", "Together these used 25 vCPU-minutes."]}}